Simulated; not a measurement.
{"property": "binding energies and charge levels of a defect pair", "host": "zinc-blende GaAs", "formula": "GaAs", "space_group": "F-43m", "defect": "C on a site of As next to Se on a site of As", "symbol": "C_As–Se_As", "method": "The defects' values and the gaps are calculated by DFT, and not measured. The main ones are the hybrid HSE06's, with r²SCAN's beside them where those were obtained. The program is the DFT code, a plane-wave PAW code, at 420 eV, with one mean-value k-point in each supercell. In every functional the cell is held at r²SCAN's lattice, and the host's sites and the distances between them are r²SCAN's. At each charge r²SCAN relaxed many starts in the small cell (sites, bonds made or broken, spins and random moves), and the best of those in the main cell. HSE06 then relaxed the best few at the charges that might be stable, with further starts where a carrier might settle on one atom. In the main cell the lowest states' energies add r²SCAN's change from that k-point to a 2×2×2 mesh. Charged cells have Kumagai and Oba's correction (Phys. Rev. B 89, 195205), by our own code, with the static permittivity. Band edges are the perfect crystal's in the same functional, a hybrid's from a coarse mesh plus r²SCAN's change to a fine one, and they aren't shifted to the measured gap. As a check of the size, r²SCAN's lowest structures were relaxed again in the large cell. There is no spin–orbit coupling, dispersion term or vibrational energy. Each run's spin is collinear and fixed. Open shells with no net spin were tried only on dangling bonds in a covalent crystal, or where some moments had turned over by themselves. Holes on separate anions were mostly tried only with parallel spins, so their net spin is undecided.", "known_error": "Against 60 measured levels of pairs, most of them in Si and none a deep one in an oxide, this method's HSE06 missed by 0.09 eV on average and by at most 0.42, so close levels or spins may be in the wrong order, and 14 of the 60 came out metastable or at or beyond a band's edge. Against 18 measured binding energies HSE06 missed by 0.21 eV on average and by at most 0.74, nearly always binding too strongly. Other functionals' values weren't checked against measurements. Levels in wide-gap oxides and nitrides are probably less sure, since they move with the share of exact exchange. The large cell moved about 95% of r²SCAN's levels and bindings by 0.09 eV or less, though it tends to move a layered host's further. Searching 61 defects again, with three times the random moves, found a lower state in HSE06 for 5 of them, by 0.2 to 0.5 eV, and at 7 of 183 stable charges.", "definitions": "The two parts are nearest neighbours of their kinds of site, and an interstitial lies beside its partner or on an atom beside it. A binding energy is the separate parts' energy less the pair's, so it's positive where they attract. At a fixed charge the parts share it in the cheapest way that their counted states allow, which may leave a hole (h⁺) or an electron (e⁻) to the crystal. At a given Fermi level each has its own stable charge, and electrons come and go at that level. A neutral defect is the lowest of its neutral state and its charged ones with their carriers given to the crystal, at the band's edge or self-trapped. Each charge has the lowest sites, shape and spin that were found for it, so a level may join states on unlike sites. Levels are thermodynamic. Stable charges, structures and unlabelled values are HSE06's. A level at or just beyond an edge is of a localised state, and may lie inside the real gap, above all where HSE06's is too narrow. Another functional's values are for the same charges, from its own valence band, and may lie outside its own gap. They're left out where no such state was obtained in it, or its lowest isn't counted. A state isn't counted if a carrier has over 30% of its weight spread on the far half of the atoms, so shallow, hydrogen-like levels are missing, and such a donor or acceptor shows as charged across the gap. Nor is one in which the host breaks down at an extreme charge, by joining its anions with more holes than the parts bring or by further atoms leaving their sites, though most that have a milder charge's shape do count, as do most pairs with v_O at +2. Such states weren't searched in full. A state's energy is its cell's less the perfect cell's, with its electrons exchanged at the valence band's top and no reservoir for its atoms. Its nearest atoms are in Å from its middle. An atom's moment is the spin in its share of the cell, which can be a neighbour's dangling bond's. A small v is a vacancy.", "notes_with_values_in_HSE06_unless_they_name_another_method": [], "band_gap_eV": {"HSE06": 1.35, "r2SCAN": 0.96}, "binding_energies": {"at_fixed_charge": [{"reaction": "C_As(-1) + Se_As(+1) → C_As–Se_As(0)", "binding_eV": {"HSE06": 0.32, "r2SCAN": 0.31, "r2SCAN_in_the_large_cell": 0.3}}], "by_fermi_level_in_HSE06": [{"fermi_level": "the valence band's top", "reaction": "C_As(-1) + Se_As(+1) → C_As–Se_As(0)", "binding_eV": {"HSE06": 0.32}}, {"fermi_level": "mid-gap", "reaction": "C_As(-1) + Se_As(+1) → C_As–Se_As(0)", "binding_eV": {"HSE06": 0.32}}, {"fermi_level": "the conduction band's bottom", "reaction": "C_As(-1) + Se_As(+1) → C_As–Se_As(0)", "binding_eV": {"HSE06": 0.32}}], "between_neutral_defects_in_HSE06": {"binding_eV": {"HSE06": 1.67}, "with_their_carriers_in_the_crystal": ["C_As(-1)", "Se_As(+1)"]}, "further_apart_in_r2SCAN": {"charge": 0, "about": "Some pairings beyond nearest neighbours, on the nearest pair's kinds of site, each relaxed once at its spin, with no search. A negative energy means that it's bound more strongly.", "pairings": [{"sites_apart_Å": 5.67, "energy_above_the_nearest_pair_eV": {"r2SCAN": 0.08}}]}}, "stable_charges_in_HSE06": [0], "charge_transition_levels": [], "parts_alone": {"C_As": {"stable_charges_in_HSE06": [-1], "charge_transition_levels": []}, "Se_As": {"stable_charges_in_HSE06": [1], "charge_transition_levels": []}}, "states": [{"method": "HSE06, with r²SCAN's change to the finer mesh in its energy", "charge": 0, "stable_for_fermi_levels_eV": [0.0, 1.35], "net_spin_μB": 0, "structure": "One C lies on a 4-fold site of As, with 4 Ga at 2.02 to 2.06 Å. One Se lies on a 4-fold site of As, with 4 Ga at 2.54 to 2.70 Å. Those two atoms are 3.95 Å apart.", "energy_eV": {"HSE06": 3995.059}, "of_which_Kumagai_Oba_correction_eV": 0, "nearest_atoms": ["C -1.40 1.40 0.00", "Se 1.40 -1.40 0.00", "Ga -0.29 0.29 1.26", "Ga -2.58 0.21 -1.17", "Ga -0.21 2.58 -1.17", "Ga -2.59 2.59 1.18", "Ga -0.02 -2.89 -1.48", "Ga 2.89 0.02 -1.48", "Ga 2.89 -2.89 1.45"]}], "search": {"charges_tried": [-2, -1, 0, 1, 2], "r2SCAN_relaxations_in_the_small_cell": 233, "r2SCAN_relaxations_in_the_main_cell": 12, "HSE06_relaxations": 1}, "host_crystal": {"lattice": "relaxed in r²SCAN", "primitive_cell_Å": ["2.8335 -2.8335 0.0000", "-2.8335 0.0000 -2.8333", "2.8335 2.8335 0.0000"], "atoms_Å": ["Ga 0.0000 0.0000 0.0000", "As 1.4167 -1.4167 -1.4167"], "static_permittivity_in_r2SCAN_xx_yy_zz": [13.6, 13.6, 13.6], "supercells": {"small": {"atoms": 64, "nearest_image_Å": 11.3}, "main": {"atoms": 216, "nearest_image_Å": 17.0, "matrix": [[3, 6, 3], [3, 0, 3], [3, 0, -3]], "k_point": [0.23, -0.23, -0.25]}, "large": {"atoms": 440, "nearest_image_Å": 23.7}}}, "run_times": ["search of many r²SCAN relaxations, four at a time, in the small cell, 9 runs (64 atoms): 1,190 to 2,306 s each on 16 vCPUs (AMD EPYC).", "r²SCAN relaxation, in the main cell: 72 s on 32 vCPUs (AMD EPYC).", "r²SCAN relaxation, in the main cell, 13 runs: 7 to 18 s each on one H100.", "HSE06 band edges, in the primitive cell (2 atoms): 15 s on 32 vCPUs (AMD EPYC).", "r²SCAN band edges, in the primitive cell, 2 runs (2 atoms): 6 to 25 s each on 32 vCPUs (AMD EPYC).", "HSE06 relaxation, in the main cell, 2 runs: 16 to 20 s each on one H100.", "r²SCAN single point, in the main cell on 2×2×2 k-points: 273 s on 32 vCPUs (AMD EPYC).", "r²SCAN single point, in the main cell on 2×2×2 k-points, 6 runs: 11 to 12 s each on one H100.", "r²SCAN single point, in the main cell: 5 s on one H100.", "r²SCAN relaxation, in the large cell, 2 runs: 14 to 17 s each on one H100."]}